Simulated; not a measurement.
{"formula": "La2Pd2O5", "space_group": "P4_2/m", "property": "point defect", "of": {"defect": "interstitial H"}, "method": {"name": "DD-RSH-CAM supercell at one k-point, with the atoms held where r²SCAN left them after a search in PBEsol, and corrected for its size", "program": "VASP 6.6.1, with our DFT code for the band gap and the permittivities, and pydefect 0.10.1 for the correction", "known_error": "Hydrogen's levels were 0.13 eV from measured ones on average in eight semiconductors."}, "notes": ["Charges from +1 to −1 were calculated, in a supercell of 72 atoms whose images lie 11.0 Å apart. There, at one mean-value k-point, away from Γ, VASP relaxed 15 defect structures with PBEsol, and then, with r²SCAN, the best at each charge that the defect held. A relaxation stops, often at its first step in the second functional, once it is predicted to gain under 4 meV more in the first or 8 meV in the second, and that gain is counted. One that runs out of steps may have up to 50 meV left. The size correction (after Kumagai and Oba) uses a static permittivity of 17.4 to 18.0 by axis.", "VASP then ran DD-RSH-CAM on four of the defect's structures and on the perfect cell, with the atoms held. Those are the states that were stable in r²SCAN or might become so, and the hybrid hasn't tested any other charge. The valence-band top is the perfect cell's highest level, moved by r²SCAN's step from its k-point to the true top, and the gap of 3.8 eV is DD-RSH-CAM's by our DFT code. DD-RSH-CAM's share of exact exchange falls from 100% at short range to 15% at long range, which is the inverse of the crystal's electronic permittivity, and is half way between at 0.3 Å. Where a band edge is made of d levels whose shell isn't full, DD-RSH-CAM's gap can be far too wide: by 1 to 3 eV in the monoxides from MnO to NiO (Liu et al., 2020, J. Phys.: Condens. Matter 32, 015502). In our tests it is 0.7 eV too wide in TiO₂, whose shell is empty, and in LiCoO₂, whose cobalt has no moment, it is 6.5 eV where HSE06 gives 4.2.", "Each charge's spin was chosen at a k-point that splits degenerate levels, and in PBEsol unless another came close there, so a higher one may be the true one. Only its likeliest places were calculated, so a lower one may have been missed. Only the nearest neighbours are listed, so longer bonds may be left out.", "The remaining notes are on the crystal's structure and ground state.", "In our tests on compounds of Rh, Ir, Pd, Pt or Au with oxygen or a halogen, the gap in r²SCAN was typically 30 to 50% narrower than HSE06's, which may itself be too wide."], "caution": "Some of these results are doubtful; see the notes after them.", "structure": {"cell": {"a": 6.711, "c": 5.625}, "sites": [["La", "4j", 0.1078, 0.2632, 0], ["Pd", "4j", 0.4052, 0.6898, 0], ["O", "2e", 0, 0, 0.25], ["O", "8k", 0.2018, 0.5944, 0.2423]], "relaxed_in": "r²SCAN", "starting_structure": "a measured one from the Crystallography Open Database"}, "values": {"host_band_gap_eV": 3.77, "stable_charges": [1, 0, -1], "transition_levels": [{"charges": "+1/0", "above_valence_band_eV": 2.69, "below_conduction_band_eV": 1.07}, {"charges": "0/-1", "above_valence_band_eV": 2.97, "below_conduction_band_eV": 0.79}]}, "ground_state": {"method": "r²SCAN", "program": "our DFT code", "energy_above_hull_meV_per_atom": 0, "magnetic_order": "none"}, "notes_on_the_results": {"notes": ["As the Fermi level rises through the gap, the defect's charge goes from +1 to 0, then −1. (+1/0) lies 2.69 eV above the valence-band top and 1.07 eV below the conduction-band bottom. (0/−1) lies 2.97 eV above the valence-band top and 0.79 eV below the conduction-band bottom.", "Counting from the valence-band top, the study from r²SCAN's energies, in HSE06's gap of 2.9 eV, has (+1/−1) at 2.31 eV. That puts (+1/−1) 0.56 eV below HSE06's conduction-band bottom.", "At a charge of +1, it has 1 O at 0.98 Å. At a charge of 0, with one unpaired electron and 69% of the atoms' spin on one Pd, it has 1 O at 0.99 Å. At a charge of −1, with two unpaired electrons and 62% of the atoms' spin on one Pd, it has 1 Pd at 1.69 Å.", "At a charge of 0, DD-RSH-CAM leaves a force of 0.7 eV/Å, net of any in the perfect cell, on an atom, so that state might gain up to some tenths of an eV by relaxing."]}, "run_times": {"this_property": ["Our DFT code, r²SCAN DFPT permittivity and Born charges with their ground state (18 atoms, 54 k-points, further k-points of its own for the field's response): 22 s on 16 vCPUs (AMD EPYC).", "Our DFT code, RPA@r²SCAN dielectric matrix at one q-point with its ground state (18 atoms, 2 k-points, 1,057 empty bands, 150 eV screening cutoff): 23 s on 16 vCPUs (AMD EPYC).", "Our DFT code, DD-RSH-CAM single point (18 atoms, 54 k-points): 84 s on 16 vCPUs (AMD EPYC).", "Our DFT code, DD-RSH-CAM's screened stand-in single point with band energies (18 atoms, 54 k-points, bands at 2 k-points): 2.1 min on 16 vCPUs (AMD EPYC).", "Our DFT code, r²SCAN single point (18 atoms, 36 k-points): 9 s on 4 vCPUs (AMD EPYC).", "Our DFT code, HSE06 single point with band energies (18 atoms, 54 k-points, bands at 2 k-points): 1.9 min on 16 vCPUs (AMD EPYC).", "Our DFT code, r²SCAN single point with band energies (18 atoms, 90 k-points, bands at 4 k-points): 11 s on 4 vCPUs (AMD EPYC).", "Our DFT code, r²SCAN DFPT Γ-point phonons, permittivity and Born charges with their ground state (18 atoms, 54 k-points, further k-points of its own for the field's response): 55 s on 16 vCPUs (AMD EPYC).", "pydefect, finite-size charge corrections, 20 runs: 1 to 3 s each on 4 vCPUs, summing to 44 s.", "Its runs, timed or not, include those on the perfect crystal, and the semilocal search for the defect's structures."]}}